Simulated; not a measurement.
{"material": "K in Ag", "family": "solutes and stacking faults in silver and gold", "design": {"metal": "Ag", "solute": "K"}, "subject": "A solute's effect on the intrinsic stacking fault of an fcc metal", "method": "The DFT code: r²SCAN with PAW at 420 eV and Gaussian smearing of 0.2 eV, extrapolated to none. Periodic stacks of six close-packed layers of four atoms, with and without an intrinsic fault, have their atoms relaxed in a fixed cell, on a mesh of 15×15×5 k-points, or 17×17×6 in Cu. A solute's volume comes from the stress in a cube of 108 atoms, which the learned potential PET-OMat relaxes first. It has 6×6×6 k-points, or 3×3×3 where a solute off centre leaves too little symmetry, which moved three solutes' volumes by 0.3 to 0.8 Å³. Solutes from Ti to Co, Nb to Ru and Ta to Os are given a starting spin. If PET-OMat finds that a rattle lowers any stack with the solute, all four start from its rattled minima. Those stacks, and the ones with spin in Ag or Au, have 11×11×4 k-points, or 13×13×5 in Cu.", "check_against_measurements": {"summary": "Six pure metals' faults were compared with the medians of electron microscopy's values (among them Cockayne 1971, Stobbs 1971, Jenkins 1972, Carter 1977, Mills 1989 and Balk 2001), and the ratio between two of them was about 30% off. Five solutes' slopes were 1.6 mJ/m² off for each at.%, against 2.7 for predicting no change: Sn in Ag (Ruff 1967), and in Cu, where ours were all steeper, Al (Carter 1977 and others), Mn (Phil. Mag. A 56, 161, 1987), Zn (Howie 1961) and Ge (J. Phys. Soc. Japan 18 Suppl. II, 118, 1963), the last two being single alloys of 8 to 10 at.% that we set against other studies' pure Cu. A sixth, Mg in Al (Kritzinger 1967), whose measured change is within its own error, was missed by 36. Those slopes took the pure metal as the zero. After tests in thicker stacks the third layer replaced it, and the same five are then 0.95 mJ/m² off, which is no fresh test. Differences between solutes were tested only within Cu, while nothing checks a solute in Au or the added volume.", "properties": {"slope of the stacking-fault energy": {"bar": "missed, with an error of 1.6 mJ/m² on five solutes in Cu and Ag, which is just at the bar and beats the 2.7 of predicting no change, though counting an imprecise measurement in Al would make both about 15, and the slope's zero has since been changed", "least_change_taken_as_resolved": "2.4 mJ/m² per at.%"}}}, "limits": "All is at 0 K. The solute takes the place of a metal atom and lies at random, so it doesn't gather at the fault, and whether it would dissolve or precipitate isn't tested. Each solute has six images of itself two bond lengths away in its layer, with their spins parallel. The third layer is the slope's zero, which leaves out whatever the solute does from afar, as by swelling the lattice. For six solutes in Cu, five of them picked since their third layer lay far from the pure metal's value, stacks of twelve layers gave slopes within 1.0 mJ/m² of these with their own farthest layer as the zero, and within 2.6 with the pure metal as the zero. All four slopes that were checked in Cu were 0.4 to 1.2 mJ/m² too negative, so the sign of a slope smaller than that is unsure. A solute with spin starts from one state in each cell, and no lower one is sought. In the DFT code, another start lowered the unrelaxed stack with the solute beside the fault by 0.04 to 0.06 eV for Ti in Ag, by 0.02 for V in Au, and by under 0.01 for six other pairs. There 0.01 eV is 0.4 mJ/m² in the slope, so the sign of Ti's in Ag is unsure.", "values": [{"property": "volume that one dissolved atom adds", "value": 15.144, "unit": "Å³"}, {"property": "stacking-fault energy of the pure metal", "value": 18.212, "unit": "mJ/m²"}, {"property": "slope of the stacking-fault energy", "value": -1.676, "unit": "mJ/m² per at.%"}], "report": "Ag is fcc here, with a = 4.105 Å and a bulk modulus of 102 GPa.\nIn the grain, K (in place of one Ag, 12 neighbours at 3.02 Å and the next at 4.08) changes the volume by +15.14 Å³, or +88% of one Ag atom's. The learned potential PET-OMat relaxed that cell, and r²SCAN relaxed it further.\nAt 0 K, the intrinsic stacking fault of pure Ag costs 18.2 mJ/m². With K as a quarter of the first, second or third layer from the fault, it costs 3.1, 14.5 or 19.3. In so thin a stack the solute's images can shift all three alike, so the third is taken as the zero. A random solution has the first two's differences from it on both sides of the fault, so each at.% changes the fault's energy by -1.68 mJ/m².", "cells": [{"cell": "clean grain", "dft_version": "0.2.0", "k_mesh": [6, 6, 6], "energy_eV": -821225.5032094361, "stress_GPa": [[0.0319, -0.0, 0.0], [-0.0, 0.0319, -0.0], [0.0, -0.0, 0.0319]], "total_site_moment_bohr_magnetons": 0.0, "start_made_by": "the ideal lattice", "start_angstrom": {"symbols": ["Ag", "Ag", "Ag", "Ag", "Ag", "Ag", "Ag", "Ag", "Ag", "Ag", "Ag", "Ag", "Ag", "Ag", "Ag", "Ag", "Ag", "Ag", "Ag", "Ag", "Ag", "Ag", "Ag", "Ag", "Ag", "Ag", "Ag", "Ag", "Ag", "Ag", "Ag", "Ag", "Ag", "Ag", "Ag", "Ag", "Ag", "Ag", "Ag", "Ag", "Ag", "Ag", "Ag", "Ag", "Ag", "Ag", "Ag", "Ag", "Ag", "Ag", "Ag", "Ag", "Ag", "Ag", "Ag", "Ag", "Ag", "Ag", "Ag", "Ag", "Ag", "Ag", "Ag", "Ag", "Ag", "Ag", "Ag", "Ag", "Ag", "Ag", "Ag", "Ag", "Ag", "Ag", "Ag", "Ag", "Ag", "Ag", "Ag", "Ag", "Ag", "Ag", "Ag", "Ag", "Ag", "Ag", "Ag", "Ag", "Ag", "Ag", "Ag", "Ag", "Ag", "Ag", "Ag", "Ag", "Ag", "Ag", "Ag", "Ag", "Ag", "Ag", "Ag", "Ag", "Ag", "Ag", "Ag", "Ag"], "cell": [[12.3144, 0.0, 0.0], [0.0, 12.3144, 0.0], [0.0, 0.0, 12.3144]], "positions": [[0.0, 0.0, 0.0], [0.0, 2.0524, 2.0524], [2.0524, 0.0, 2.0524], [2.0524, 2.0524, 0.0], [0.0, 0.0, 4.1048], [0.0, 2.0524, 6.1572], [2.0524, 0.0, 6.1572], [2.0524, 2.0524, 4.1048], [0.0, 0.0, 8.2096], [0.0, 2.0524, 10.262], [2.0524, 0.0, 10.262], [2.0524, 2.0524, 8.2096], [0.0, 4.1048, 0.0], [0.0, 6.1572, 2.0524], [2.0524, 4.1048, 2.0524], [2.0524, 6.1572, 0.0], [0.0, 4.1048, 4.1048], [0.0, 6.1572, 6.1572], [2.0524, 4.1048, 6.1572], [2.0524, 6.1572, 4.1048], [0.0, 4.1048, 8.2096], [0.0, 6.1572, 10.262], [2.0524, 4.1048, 10.262], [2.0524, 6.1572, 8.2096], [0.0, 8.2096, 0.0], [0.0, 10.262, 2.0524], [2.0524, 8.2096, 2.0524], [2.0524, 10.262, 0.0], [0.0, 8.2096, 4.1048], [0.0, 10.262, 6.1572], [2.0524, 8.2096, 6.1572], [2.0524, 10.262, 4.1048], [0.0, 8.2096, 8.2096], [0.0, 10.262, 10.262], [2.0524, 8.2096, 10.262], [2.0524, 10.262, 8.2096], [4.1048, 0.0, 0.0], [4.1048, 2.0524, 2.0524], [6.1572, 0.0, 2.0524], [6.1572, 2.0524, 0.0], [4.1048, 0.0, 4.1048], [4.1048, 2.0524, 6.1572], [6.1572, 0.0, 6.1572], [6.1572, 2.0524, 4.1048], [4.1048, 0.0, 8.2096], [4.1048, 2.0524, 10.262], [6.1572, 0.0, 10.262], [6.1572, 2.0524, 8.2096], [4.1048, 4.1048, 0.0], [4.1048, 6.1572, 2.0524], [6.1572, 4.1048, 2.0524], [6.1572, 6.1572, 0.0], [4.1048, 4.1048, 4.1048], [4.1048, 6.1572, 6.1572], [6.1572, 4.1048, 6.1572], [6.1572, 6.1572, 4.1048], [4.1048, 4.1048, 8.2096], [4.1048, 6.1572, 10.262], [6.1572, 4.1048, 10.262], [6.1572, 6.1572, 8.2096], [4.1048, 8.2096, 0.0], [4.1048, 10.262, 2.0524], [6.1572, 8.2096, 2.0524], [6.1572, 10.262, 0.0], [4.1048, 8.2096, 4.1048], [4.1048, 10.262, 6.1572], [6.1572, 8.2096, 6.1572], [6.1572, 10.262, 4.1048], [4.1048, 8.2096, 8.2096], [4.1048, 10.262, 10.262], [6.1572, 8.2096, 10.262], [6.1572, 10.262, 8.2096], [8.2096, 0.0, 0.0], [8.2096, 2.0524, 2.0524], [10.262, 0.0, 2.0524], [10.262, 2.0524, 0.0], [8.2096, 0.0, 4.1048], [8.2096, 2.0524, 6.1572], [10.262, 0.0, 6.1572], [10.262, 2.0524, 4.1048], [8.2096, 0.0, 8.2096], [8.2096, 2.0524, 10.262], [10.262, 0.0, 10.262], [10.262, 2.0524, 8.2096], [8.2096, 4.1048, 0.0], [8.2096, 6.1572, 2.0524], [10.262, 4.1048, 2.0524], [10.262, 6.1572, 0.0], [8.2096, 4.1048, 4.1048], [8.2096, 6.1572, 6.1572], [10.262, 4.1048, 6.1572], [10.262, 6.1572, 4.1048], [8.2096, 4.1048, 8.2096], [8.2096, 6.1572, 10.262], [10.262, 4.1048, 10.262], [10.262, 6.1572, 8.2096], [8.2096, 8.2096, 0.0], [8.2096, 10.262, 2.0524], [10.262, 8.2096, 2.0524], [10.262, 10.262, 0.0], [8.2096, 8.2096, 4.1048], [8.2096, 10.262, 6.1572], [10.262, 8.2096, 6.1572], [10.262, 10.262, 4.1048], [8.2096, 8.2096, 8.2096], [8.2096, 10.262, 10.262], [10.262, 8.2096, 10.262], [10.262, 10.262, 8.2096]]}, "relaxed_by_dft_angstrom": {"symbols": ["Ag", "Ag", "Ag", "Ag", "Ag", "Ag", "Ag", "Ag", "Ag", "Ag", "Ag", "Ag", "Ag", "Ag", "Ag", "Ag", "Ag", "Ag", "Ag", "Ag", "Ag", "Ag", "Ag", "Ag", "Ag", "Ag", "Ag", "Ag", "Ag", "Ag", "Ag", "Ag", "Ag", "Ag", "Ag", "Ag", "Ag", "Ag", "Ag", "Ag", "Ag", "Ag", "Ag", "Ag", "Ag", "Ag", "Ag", "Ag", "Ag", "Ag", "Ag", "Ag", "Ag", "Ag", "Ag", "Ag", "Ag", "Ag", "Ag", "Ag", "Ag", "Ag", "Ag", "Ag", "Ag", "Ag", "Ag", "Ag", "Ag", "Ag", "Ag", "Ag", "Ag", "Ag", "Ag", "Ag", "Ag", "Ag", "Ag", "Ag", "Ag", "Ag", "Ag", "Ag", "Ag", "Ag", "Ag", "Ag", "Ag", "Ag", "Ag", "Ag", "Ag", "Ag", "Ag", "Ag", "Ag", "Ag", "Ag", "Ag", "Ag", "Ag", "Ag", "Ag", "Ag", "Ag", "Ag", "Ag"], "cell": [[12.3144, 0.0, 0.0], [0.0, 12.3144, 0.0], [0.0, 0.0, 12.3144]], "positions": [[0.0, 0.0, 0.0], [0.0, 2.0524, 2.0524], [2.0524, 0.0, 2.0524], [2.0524, 2.0524, 0.0], [0.0, 0.0, 4.1048], [0.0, 2.0524, 6.1572], [2.0524, 0.0, 6.1572], [2.0524, 2.0524, 4.1048], [0.0, 0.0, 8.2096], [0.0, 2.0524, 10.262], [2.0524, 0.0, 10.262], [2.0524, 2.0524, 8.2096], [0.0, 4.1048, 0.0], [0.0, 6.1572, 2.0524], [2.0524, 4.1048, 2.0524], [2.0524, 6.1572, 0.0], [0.0, 4.1048, 4.1048], [0.0, 6.1572, 6.1572], [2.0524, 4.1048, 6.1572], [2.0524, 6.1572, 4.1048], [0.0, 4.1048, 8.2096], [0.0, 6.1572, 10.262], [2.0524, 4.1048, 10.262], [2.0524, 6.1572, 8.2096], [0.0, 8.2096, 0.0], [0.0, 10.262, 2.0524], [2.0524, 8.2096, 2.0524], [2.0524, 10.262, 0.0], [0.0, 8.2096, 4.1048], [0.0, 10.262, 6.1572], [2.0524, 8.2096, 6.1572], [2.0524, 10.262, 4.1048], [0.0, 8.2096, 8.2096], [0.0, 10.262, 10.262], [2.0524, 8.2096, 10.262], [2.0524, 10.262, 8.2096], [4.1048, 0.0, 0.0], [4.1048, 2.0524, 2.0524], [6.1572, 0.0, 2.0524], [6.1572, 2.0524, 0.0], [4.1048, 0.0, 4.1048], [4.1048, 2.0524, 6.1572], [6.1572, 0.0, 6.1572], [6.1572, 2.0524, 4.1048], [4.1048, 0.0, 8.2096], [4.1048, 2.0524, 10.262], [6.1572, 0.0, 10.262], [6.1572, 2.0524, 8.2096], [4.1048, 4.1048, 0.0], [4.1048, 6.1572, 2.0524], [6.1572, 4.1048, 2.0524], [6.1572, 6.1572, 0.0], [4.1048, 4.1048, 4.1048], [4.1048, 6.1572, 6.1572], [6.1572, 4.1048, 6.1572], [6.1572, 6.1572, 4.1048], [4.1048, 4.1048, 8.2096], [4.1048, 6.1572, 10.262], [6.1572, 4.1048, 10.262], [6.1572, 6.1572, 8.2096], [4.1048, 8.2096, 0.0], [4.1048, 10.262, 2.0524], [6.1572, 8.2096, 2.0524], [6.1572, 10.262, 0.0], [4.1048, 8.2096, 4.1048], [4.1048, 10.262, 6.1572], [6.1572, 8.2096, 6.1572], [6.1572, 10.262, 4.1048], [4.1048, 8.2096, 8.2096], [4.1048, 10.262, 10.262], [6.1572, 8.2096, 10.262], [6.1572, 10.262, 8.2096], [8.2096, 0.0, 0.0], [8.2096, 2.0524, 2.0524], [10.262, 0.0, 2.0524], [10.262, 2.0524, 0.0], [8.2096, 0.0, 4.1048], [8.2096, 2.0524, 6.1572], [10.262, 0.0, 6.1572], [10.262, 2.0524, 4.1048], [8.2096, 0.0, 8.2096], [8.2096, 2.0524, 10.262], [10.262, 0.0, 10.262], [10.262, 2.0524, 8.2096], [8.2096, 4.1048, 0.0], [8.2096, 6.1572, 2.0524], [10.262, 4.1048, 2.0524], [10.262, 6.1572, 0.0], [8.2096, 4.1048, 4.1048], [8.2096, 6.1572, 6.1572], [10.262, 4.1048, 6.1572], [10.262, 6.1572, 4.1048], [8.2096, 4.1048, 8.2096], [8.2096, 6.1572, 10.262], [10.262, 4.1048, 10.262], [10.262, 6.1572, 8.2096], [8.2096, 8.2096, 0.0], [8.2096, 10.262, 2.0524], [10.262, 8.2096, 2.0524], [10.262, 10.262, 0.0], [8.2096, 8.2096, 4.1048], [8.2096, 10.262, 6.1572], [10.262, 8.2096, 6.1572], [10.262, 10.262, 4.1048], [8.2096, 8.2096, 8.2096], [8.2096, 10.262, 10.262], [10.262, 8.2096, 10.262], [10.262, 10.262, 8.2096]]}}, {"cell": "grain with one K", "site": "in place of one Ag, 12 neighbours at 3.02 Å and the next at 4.08", "energy_from_the_grain_eV": 0.0, "k_mesh": [6, 6, 6], "energy_eV": -815162.6512711265, "stress_GPa": [[-0.7969, -0.0, -0.0], [-0.0, -0.7969, -0.0], [-0.0, -0.0, -0.7969]], "total_site_moment_bohr_magnetons": 0.0, "start_made_by": "relaxation in the learned potential PET-OMat", "start_angstrom": {"symbols": ["K", "Ag", "Ag", "Ag", "Ag", "Ag", "Ag", "Ag", "Ag", "Ag", "Ag", "Ag", "Ag", "Ag", "Ag", "Ag", "Ag", "Ag", "Ag", "Ag", "Ag", "Ag", "Ag", "Ag", "Ag", "Ag", "Ag", "Ag", "Ag", "Ag", "Ag", "Ag", "Ag", "Ag", "Ag", "Ag", "Ag", "Ag", "Ag", "Ag", "Ag", "Ag", "Ag", "Ag", "Ag", "Ag", "Ag", "Ag", "Ag", "Ag", "Ag", "Ag", "Ag", "Ag", "Ag", "Ag", "Ag", "Ag", "Ag", "Ag", "Ag", "Ag", "Ag", "Ag", "Ag", "Ag", "Ag", "Ag", "Ag", "Ag", "Ag", "Ag", "Ag", "Ag", "Ag", "Ag", "Ag", "Ag", "Ag", "Ag", "Ag", "Ag", "Ag", "Ag", "Ag", "Ag", "Ag", "Ag", "Ag", "Ag", "Ag", "Ag", "Ag", "Ag", "Ag", "Ag", "Ag", "Ag", "Ag", "Ag", "Ag", "Ag", "Ag", "Ag", "Ag", "Ag", "Ag", "Ag"], "cell": [[12.3144, 0.0, 0.0], [0.0, 12.3144, 0.0], [0.0, 0.0, 12.3144]], "positions": [[0.001141, 0.002503, 0.005775], [0.001141, 2.149138, 2.15241], [2.147776, 0.002503, 2.15241], [2.147776, 2.149138, 0.005775], [0.001141, 0.002503, 4.084983], [0.001141, 2.049575, 6.162975], [2.048213, 0.002503, 6.162975], [2.065196, 2.066558, 4.130482], [0.001141, 0.002503, 8.240967], [0.001141, 2.149138, 10.173541], [2.147776, 0.002503, 10.173541], [2.065196, 2.066558, 8.195469], [0.001141, 4.081711, 0.005775], [0.001141, 6.159703, 2.052847], [2.065196, 4.127209, 2.06983], [2.048213, 6.159703, 0.005775], [0.001141, 4.147117, 4.150389], [0.001141, 6.159703, 6.162975], [2.063361, 4.111772, 6.162975], [2.063361, 6.159703, 4.115044], [0.001141, 4.147117, 8.175561], [0.001141, 6.159703, 10.273103], [2.065196, 4.127209, 10.25612], [2.063361, 6.159703, 8.210906], [0.001141, 8.237695, 0.005775], [0.001141, 10.170268, 2.15241], [2.065196, 8.192197, 2.06983], [2.147776, 10.170268, 0.005775], [0.001141, 8.172289, 4.150389], [0.001141, 10.269831, 6.162975], [2.063361, 8.207634, 6.162975], [2.065196, 10.252848, 4.130482], [0.001141, 8.172289, 8.175561], [0.001141, 10.170268, 10.173541], [2.065196, 8.192197, 10.25612], [2.065196, 10.252848, 8.195469], [4.080349, 0.002503, 0.005775], [4.125848, 2.066558, 2.06983], [6.158341, 0.002503, 2.052847], [6.158341, 2.049575, 0.005775], [4.145756, 0.002503, 4.150389], [4.11041, 2.064723, 6.162975], [6.158341, 0.002503, 6.162975], [6.158341, 2.064723, 4.115044], [4.145756, 0.002503, 8.175561], [4.125848, 2.066558, 10.25612], [6.158341, 0.002503, 10.273103], [6.158341, 2.064723, 8.210906], [4.145756, 4.147117, 0.005775], [4.11041, 6.159703, 2.067995], [6.158341, 4.111772, 2.067995], [6.158341, 6.159703, 0.005775], [4.110553, 4.111915, 4.115187], [4.110879, 6.159703, 6.162975], [6.158341, 4.11224, 6.162975], [6.158341, 6.159703, 4.115512], [4.110553, 4.111915, 8.210763], [4.11041, 6.159703, 10.257955], [6.158341, 4.111772, 10.257955], [6.158341, 6.159703, 8.210438], [4.145756, 8.172289, 0.005775], [4.125848, 10.252848, 2.06983], [6.158341, 8.207634, 2.067995], [6.158341, 10.269831, 0.005775], [4.110553, 8.207491, 4.115187], [4.11041, 10.254683, 6.162975], [6.158341, 8.207166, 6.162975], [6.158341, 10.254683, 4.115044], [4.110553, 8.207491, 8.210763], [4.125848, 10.252848, 10.25612], [6.158341, 8.207634, 10.257955], [6.158341, 10.254683, 8.210906], [8.236334, 0.002503, 0.005775], [8.190835, 2.066558, 2.06983], [10.168907, 0.002503, 2.15241], [10.168907, 2.149138, 0.005775], [8.170927, 0.002503, 4.150389], [8.206273, 2.064723, 6.162975], [10.26847, 0.002503, 6.162975], [10.251487, 2.066558, 4.130482], [8.170927, 0.002503, 8.175561], [8.190835, 2.066558, 10.25612], [10.168907, 0.002503, 10.173541], [10.251487, 2.066558, 8.195469], [8.170927, 4.147117, 0.005775], [8.206273, 6.159703, 2.067995], [10.251487, 4.127209, 2.06983], [10.26847, 6.159703, 0.005775], [8.20613, 4.111915, 4.115187], [8.205804, 6.159703, 6.162975], [10.253322, 4.111772, 6.162975], [10.253322, 6.159703, 4.115044], [8.20613, 4.111915, 8.210763], [8.206273, 6.159703, 10.257955], [10.251487, 4.127209, 10.25612], [10.253322, 6.159703, 8.210906], [8.170927, 8.172289, 0.005775], [8.190835, 10.252848, 2.06983], [10.251487, 8.192197, 2.06983], [10.168907, 10.170268, 0.005775], [8.20613, 8.207491, 4.115187], [8.206273, 10.254683, 6.162975], [10.253322, 8.207634, 6.162975], [10.251487, 10.252848, 4.130482], [8.20613, 8.207491, 8.210763], [8.190835, 10.252848, 10.25612], [10.251487, 8.192197, 10.25612], [10.251487, 10.252848, 8.195469]]}, "relaxed_by_dft_angstrom": {"symbols": ["K", "Ag", "Ag", "Ag", "Ag", "Ag", "Ag", "Ag", "Ag", "Ag", "Ag", "Ag", "Ag", "Ag", "Ag", "Ag", "Ag", "Ag", "Ag", "Ag", "Ag", "Ag", "Ag", "Ag", "Ag", "Ag", "Ag", "Ag", "Ag", "Ag", "Ag", "Ag", "Ag", "Ag", "Ag", "Ag", "Ag", "Ag", "Ag", "Ag", "Ag", "Ag", "Ag", "Ag", "Ag", "Ag", "Ag", "Ag", "Ag", "Ag", "Ag", "Ag", "Ag", "Ag", "Ag", "Ag", "Ag", "Ag", "Ag", "Ag", "Ag", "Ag", "Ag", "Ag", "Ag", "Ag", "Ag", "Ag", "Ag", "Ag", "Ag", "Ag", "Ag", "Ag", "Ag", "Ag", "Ag", "Ag", "Ag", "Ag", "Ag", "Ag", "Ag", "Ag", "Ag", "Ag", "Ag", "Ag", "Ag", "Ag", "Ag", "Ag", "Ag", "Ag", "Ag", "Ag", "Ag", "Ag", "Ag", "Ag", "Ag", "Ag", "Ag", "Ag", "Ag", "Ag", "Ag", "Ag"], "cell": [[12.3144, 0.0, 0.0], [0.0, 12.3144, 0.0], [0.0, 0.0, 12.3144]], "positions": [[0.001141, 0.002503, 0.005775], [0.001141, 2.139097, 2.142369], [2.137735, 0.002503, 2.142369], [2.137735, 2.139097, 0.005775], [0.001141, 0.002503, 4.083185], [0.001141, 2.048569, 6.162975], [2.047208, 0.002503, 6.162975], [2.064361, 2.065722, 4.128221], [0.001141, 0.002503, 8.242765], [0.001141, 2.139097, 10.183581], [2.137735, 0.002503, 10.183581], [2.064361, 2.065722, 8.197729], [0.001141, 4.079913, 0.005775], [0.001141, 6.159703, 2.051841], [2.064361, 4.124949, 2.068995], [2.047208, 6.159703, 0.005775], [0.001141, 4.142313, 4.145585], [0.001141, 6.159703, 6.162975], [2.0624, 4.111678, 6.162975], [2.0624, 6.159703, 4.11495], [0.001141, 4.142313, 8.180365], [0.001141, 6.159703, 10.274109], [2.064361, 4.124949, 10.256956], [2.0624, 6.159703, 8.211], [0.001141, 8.239493, 0.005775], [0.001141, 10.180309, 2.142369], [2.064361, 8.194457, 2.068995], [2.137735, 10.180309, 0.005775], [0.001141, 8.177093, 4.145585], [0.001141, 10.270837, 6.162975], [2.0624, 8.207728, 6.162975], [2.064361, 10.253684, 4.128221], [0.001141, 8.177093, 8.180365], [0.001141, 10.180309, 10.183581], [2.064361, 8.194457, 10.256956], [2.064361, 10.253684, 8.197729], [4.078552, 0.002503, 0.005775], [4.123587, 2.065722, 2.068995], [6.158341, 0.002503, 2.051841], [6.158341, 2.048569, 0.005775], [4.140951, 0.002503, 4.145585], [4.110317, 2.063762, 6.162975], [6.158341, 0.002503, 6.162975], [6.158341, 2.063762, 4.11495], [4.140951, 0.002503, 8.180365], [4.123587, 2.065722, 10.256956], [6.158341, 0.002503, 10.274109], [6.158341, 2.063762, 8.211], [4.140951, 4.142313, 0.005775], [4.110317, 6.159703, 2.067034], [6.158341, 4.111678, 2.067034], [6.158341, 6.159703, 0.005775], [4.110959, 4.11232, 4.115593], [4.110789, 6.159703, 6.162975], [6.158341, 4.112151, 6.162975], [6.158341, 6.159703, 4.115423], [4.110959, 4.11232, 8.210358], [4.110317, 6.159703, 10.258916], [6.158341, 4.111678, 10.258916], [6.158341, 6.159703, 8.210527], [4.140951, 8.177093, 0.005775], [4.123587, 10.253684, 2.068995], [6.158341, 8.207728, 2.067034], [6.158341, 10.270837, 0.005775], [4.110959, 8.207086, 4.115593], [4.110317, 10.255644, 6.162975], [6.158341, 8.207255, 6.162975], [6.158341, 10.255644, 4.11495], [4.110959, 8.207086, 8.210358], [4.123587, 10.253684, 10.256956], [6.158341, 8.207728, 10.258916], [6.158341, 10.255644, 8.211], [8.238131, 0.002503, 0.005775], [8.193096, 2.065722, 2.068995], [10.178948, 0.002503, 2.142369], [10.178948, 2.139097, 0.005775], [8.175732, 0.002503, 4.145585], [8.206366, 2.063762, 6.162975], [10.269475, 0.002503, 6.162975], [10.252322, 2.065722, 4.128221], [8.175732, 0.002503, 8.180365], [8.193096, 2.065722, 10.256956], [10.178948, 0.002503, 10.183581], [10.252322, 2.065722, 8.197729], [8.175732, 4.142313, 0.005775], [8.206366, 6.159703, 2.067034], [10.252322, 4.124949, 2.068995], [10.269475, 6.159703, 0.005775], [8.205724, 4.11232, 4.115593], [8.205893, 6.159703, 6.162975], [10.254283, 4.111678, 6.162975], [10.254283, 6.159703, 4.11495], [8.205724, 4.11232, 8.210358], [8.206366, 6.159703, 10.258916], [10.252322, 4.124949, 10.256956], [10.254283, 6.159703, 8.211], [8.175732, 8.177093, 0.005775], [8.193096, 10.253684, 2.068995], [10.252322, 8.194457, 2.068995], [10.178948, 10.180309, 0.005775], [8.205724, 8.207086, 4.115593], [8.206366, 10.255644, 6.162975], [10.254283, 8.207728, 6.162975], [10.252322, 10.253684, 4.128221], [8.205724, 8.207086, 8.210358], [8.193096, 10.253684, 10.256956], [10.252322, 8.194457, 10.256956], [10.252322, 10.253684, 8.197729]]}}, {"cell": "close-packed stack, pure, with no fault", "dft_version": "0.2.0", "k_mesh": [15, 15, 5], "energy_eV": -182494.56517566176, "stress_GPa": [[0.1023, 0.0, 0.0], [0.0, 0.1023, 0.0], [0.0, 0.0, -0.0302]], "total_site_moment_bohr_magnetons": 0.0, "start_made_by": "the ideal lattice", "start_angstrom": {"symbols": ["Ag", "Ag", "Ag", "Ag", "Ag", "Ag", "Ag", "Ag", "Ag", "Ag", "Ag", "Ag", "Ag", "Ag", "Ag", "Ag", "Ag", "Ag", "Ag", "Ag", "Ag", "Ag", "Ag", "Ag"], "cell": [[5.805347, -0.0, 0.0], [2.902673, 5.027578, 0.0], [0.0, 0.0, 14.220137]], "positions": [[0.0, 0.0, 0.0], [1.451337, 2.513789, 0.0], [2.902673, -0.0, 0.0], [4.35401, 2.513789, 0.0], [1.451337, 0.83793, 2.370023], [2.902673, 3.351718, 2.370023], [4.35401, 0.83793, 2.370023], [5.805347, 3.351718, 2.370023], [2.902673, 1.675859, 4.740046], [4.35401, 4.189648, 4.740046], [5.805347, 1.675859, 4.740046], [7.256683, 4.189648, 4.740046], [4.35401, 2.513789, 7.110069], [2.902673, 0.0, 7.110069], [1.451337, 2.513789, 7.110069], [-0.0, 0.0, 7.110069], [5.805347, 3.351718, 9.480091], [4.35401, 0.83793, 9.480091], [2.902673, 3.351718, 9.480091], [1.451337, 0.83793, 9.480091], [7.256683, 4.189648, 11.850114], [5.805347, 1.675859, 11.850114], [4.35401, 4.189648, 11.850114], [2.902673, 1.675859, 11.850114]]}, "relaxed_by_dft_angstrom": {"symbols": ["Ag", "Ag", "Ag", "Ag", "Ag", "Ag", "Ag", "Ag", "Ag", "Ag", "Ag", "Ag", "Ag", "Ag", "Ag", "Ag", "Ag", "Ag", "Ag", "Ag", "Ag", "Ag", "Ag", "Ag"], "cell": [[5.805347, 0.0, 0.0], [2.902673, 5.027578, 0.0], [0.0, 0.0, 14.220137]], "positions": [[-0.0, -0.0, 0.0], [1.451336, 2.513789, 0.0], [2.902674, -0.0, 0.0], [4.35401, 2.513789, 0.0], [1.451337, 0.837929, 2.370023], [2.902673, 3.351718, 2.370023], [4.35401, 0.837929, 2.370023], [5.805347, 3.351718, 2.370023], [2.902673, 1.675859, 4.740046], [4.35401, 4.189648, 4.740046], [5.805347, 1.675859, 4.740046], [7.256683, 4.189648, 4.740046], [4.35401, 2.513789, 7.110069], [2.902674, -0.0, 7.110069], [1.451336, 2.513789, 7.110069], [-0.0, -0.0, 7.110069], [5.805347, 3.351718, 9.480091], [4.35401, 0.837929, 9.480091], [2.902673, 3.351718, 9.480091], [1.451337, 0.837929, 9.480091], [7.256683, 4.189648, 11.850114], [5.805347, 1.675859, 11.850114], [4.35401, 4.189648, 11.850114], [2.902673, 1.675859, 11.850114]]}}, {"cell": "close-packed stack, pure, with a fault", "dft_version": "0.2.0", "k_mesh": [15, 15, 5], "energy_eV": -182494.53199913597, "stress_GPa": [[0.1084, -0.0008, 0.0215], [-0.0008, 0.1075, -0.0124], [0.0215, -0.0124, -0.2204]], "total_site_moment_bohr_magnetons": 0.0, "start_made_by": "the ideal lattice", "start_angstrom": {"symbols": ["Ag", "Ag", "Ag", "Ag", "Ag", "Ag", "Ag", "Ag", "Ag", "Ag", "Ag", "Ag", "Ag", "Ag", "Ag", "Ag", "Ag", "Ag", "Ag", "Ag", "Ag", "Ag", "Ag", "Ag"], "cell": [[5.805347, -0.0, 0.0], [2.902673, 5.027578, 0.0], [-1.451337, 0.83793, 14.220137]], "positions": [[0.0, 0.0, 0.0], [1.451337, 2.513789, 0.0], [2.902673, -0.0, 0.0], [4.35401, 2.513789, 0.0], [1.451337, 0.83793, 2.370023], [2.902673, 3.351718, 2.370023], [4.35401, 0.83793, 2.370023], [5.805347, 3.351718, 2.370023], [2.902673, 1.675859, 4.740046], [4.35401, 4.189648, 4.740046], [5.805347, 1.675859, 4.740046], [7.256683, 4.189648, 4.740046], [4.35401, 2.513789, 7.110069], [5.805347, 5.027578, 7.110069], [1.451337, 2.513789, 7.110069], [2.902673, 5.027578, 7.110069], [5.805347, 3.351718, 9.480091], [4.35401, 0.83793, 9.480091], [2.902673, 3.351718, 9.480091], [1.451337, 0.83793, 9.480091], [1.451337, 4.189648, 11.850114], [0.0, 1.675859, 11.850114], [4.35401, 4.189648, 11.850114], [2.902673, 1.675859, 11.850114]]}, "relaxed_by_dft_angstrom": {"symbols": ["Ag", "Ag", "Ag", "Ag", "Ag", "Ag", "Ag", "Ag", "Ag", "Ag", "Ag", "Ag", "Ag", "Ag", "Ag", "Ag", "Ag", "Ag", "Ag", "Ag", "Ag", "Ag", "Ag", "Ag"], "cell": [[5.805347, 0.0, 0.0], [2.902673, 5.027578, 0.0], [-1.451337, 0.83793, 14.220137]], "positions": [[-0.00011, 6.3e-05, 0.003446], [1.451227, 2.513852, 0.003446], [2.902564, 6.3e-05, 0.003446], [4.3539, 2.513852, 0.003446], [1.451288, 0.837958, 2.375123], [2.902624, 3.351747, 2.375123], [4.353961, 0.837958, 2.375123], [5.805298, 3.351747, 2.375123], [2.902654, 1.67587, 4.741737], [4.353991, 4.189659, 4.741737], [5.805328, 1.67587, 4.741737], [7.256664, 4.189659, 4.741737], [4.354029, 2.513778, 7.108378], [5.805366, 5.027567, 7.108378], [1.451356, 2.513778, 7.108378], [2.902692, 5.027567, 7.108378], [5.805396, 3.35169, 9.474992], [4.354059, 0.837901, 9.474992], [2.902722, 3.35169, 9.474992], [1.451386, 0.837901, 9.474992], [1.451446, 4.189585, 11.846668], [0.00011, 1.675796, 11.846668], [4.35412, 4.189585, 11.846668], [2.902783, 1.675796, 11.846668]]}}, {"cell": "close-packed stack, one K, with no fault", "k_mesh": [15, 15, 5], "energy_eV": -176431.72952003335, "stress_GPa": [[0.3683, 0.0, -0.0], [0.0, 0.3683, -0.0], [-0.0, -0.0, -0.0573]], "total_site_moment_bohr_magnetons": 0.0, "start_made_by": "the ideal lattice", "start_angstrom": {"symbols": ["K", "Ag", "Ag", "Ag", "Ag", "Ag", "Ag", "Ag", "Ag", "Ag", "Ag", "Ag", "Ag", "Ag", "Ag", "Ag", "Ag", "Ag", "Ag", "Ag", "Ag", "Ag", "Ag", "Ag"], "cell": [[5.874643, -0.0, -0.0], [2.937322, 5.08759, -0.0], [0.0, 0.0, 14.389878]], "positions": [[0.0, 0.0, 0.0], [1.468661, 2.543795, -0.0], [2.937322, -0.0, -0.0], [4.405982, 2.543795, -0.0], [1.468661, 0.847932, 2.398313], [2.937322, 3.391727, 2.398313], [4.405982, 0.847932, 2.398313], [5.874643, 3.391727, 2.398313], [2.937322, 1.695863, 4.796626], [4.405982, 4.239658, 4.796626], [5.874643, 1.695863, 4.796626], [7.343304, 4.239658, 4.796626], [4.405982, 2.543795, 7.194939], [2.937322, 0.0, 7.194939], [1.468661, 2.543795, 7.194939], [-0.0, 0.0, 7.194939], [5.874643, 3.391727, 9.593252], [4.405982, 0.847932, 9.593252], [2.937322, 3.391727, 9.593252], [1.468661, 0.847932, 9.593252], [7.343304, 4.239658, 11.991565], [5.874643, 1.695863, 11.991565], [4.405982, 4.239658, 11.991565], [2.937322, 1.695863, 11.991565]]}, "relaxed_by_dft_angstrom": {"symbols": ["K", "Ag", "Ag", "Ag", "Ag", "Ag", "Ag", "Ag", "Ag", "Ag", "Ag", "Ag", "Ag", "Ag", "Ag", "Ag", "Ag", "Ag", "Ag", "Ag", "Ag", "Ag", "Ag", "Ag"], "cell": [[5.874643, 0.0, 0.0], [2.937322, 5.08759, 0.0], [0.0, 0.0, 14.389878]], "positions": [[-0.0, 0.0, -0.0], [1.468661, 2.543795, 0.0], [2.937321, 0.0, -0.0], [4.405982, 2.543795, -0.0], [1.5073, 0.87024, 2.541661], [2.937322, 3.34711, 2.541661], [4.367343, 0.87024, 2.541661], [5.874643, 3.391727, 2.363717], [2.937322, 1.695863, 4.908712], [4.416435, 4.233623, 4.830553], [5.874643, 1.707933, 4.830553], [7.332851, 4.233623, 4.830553], [4.405982, 2.543795, 7.194939], [2.937321, 0.0, 7.194939], [1.468661, 2.543795, 7.194939], [-0.0, 0.0, 7.194939], [5.874643, 3.391727, 9.481166], [4.39553, 0.853967, 9.559325], [2.937322, 3.379657, 9.559325], [1.479113, 0.853967, 9.559325], [7.304665, 4.21735, 11.848217], [5.874643, 1.74048, 11.848217], [4.444622, 4.21735, 11.848217], [2.937322, 1.695863, 12.026161]]}}, {"cell": "close-packed stack, one K in layer 1 from a fault", "k_mesh": [15, 15, 5], "energy_eV": -176431.7236783939, "stress_GPa": [[0.3539, 0.0111, 0.0299], [0.0111, 0.3668, -0.0173], [0.0299, -0.0173, -0.0307]], "total_site_moment_bohr_magnetons": 0.0, "start_made_by": "the ideal lattice", "start_angstrom": {"symbols": ["K", "Ag", "Ag", "Ag", "Ag", "Ag", "Ag", "Ag", "Ag", "Ag", "Ag", "Ag", "Ag", "Ag", "Ag", "Ag", "Ag", "Ag", "Ag", "Ag", "Ag", "Ag", "Ag", "Ag"], "cell": [[5.874643, -0.0, -0.0], [2.937322, 5.08759, -0.0], [-1.468661, 0.847932, 14.389878]], "positions": [[0.0, 0.0, 0.0], [1.468661, 2.543795, -0.0], [2.937322, -0.0, -0.0], [4.405982, 2.543795, -0.0], [1.468661, 0.847932, 2.398313], [2.937322, 3.391727, 2.398313], [4.405982, 0.847932, 2.398313], [5.874643, 3.391727, 2.398313], [2.937322, 1.695863, 4.796626], [4.405982, 4.239658, 4.796626], [5.874643, 1.695863, 4.796626], [7.343304, 4.239658, 4.796626], [4.405982, 2.543795, 7.194939], [5.874643, 5.08759, 7.194939], [1.468661, 2.543795, 7.194939], [2.937322, 5.08759, 7.194939], [5.874643, 3.391727, 9.593252], [4.405982, 0.847932, 9.593252], [2.937322, 3.391727, 9.593252], [1.468661, 0.847932, 9.593252], [1.468661, 4.239658, 11.991565], [0.0, 1.695863, 11.991565], [4.405982, 4.239658, 11.991565], [2.937322, 1.695863, 11.991565]]}, "relaxed_by_dft_angstrom": {"symbols": ["K", "Ag", "Ag", "Ag", "Ag", "Ag", "Ag", "Ag", "Ag", "Ag", "Ag", "Ag", "Ag", "Ag", "Ag", "Ag", "Ag", "Ag", "Ag", "Ag", "Ag", "Ag", "Ag", "Ag"], "cell": [[5.874643, 0.0, 0.0], [2.937322, 5.08759, 0.0], [-1.468661, 0.847932, 14.389878]], "positions": [[-0.003274, 0.00189, 0.002702], [1.48951, 2.531758, 0.000403], [2.935196, 0.024515, 0.00031], [4.383689, 2.533378, 0.00031], [1.508846, 0.86983, 2.543617], [2.93845, 3.345976, 2.543617], [4.366256, 0.870868, 2.546985], [5.875146, 3.391436, 2.354139], [2.934916, 1.697252, 4.919402], [4.417286, 4.233132, 4.829147], [5.875784, 1.710918, 4.826617], [7.330836, 4.231143, 4.826617], [4.415224, 2.544305, 7.197557], [5.878823, 5.079332, 7.197557], [1.459703, 2.548967, 7.207539], [2.933421, 5.089842, 7.176744], [5.856677, 3.4021, 9.540158], [4.406701, 0.847517, 9.555985], [2.953683, 3.402589, 9.527297], [1.467434, 0.828332, 9.527297], [1.472018, 4.195054, 11.852704], [0.040307, 1.715259, 11.852704], [4.40741, 4.238834, 12.020775], [2.900966, 1.716853, 11.848597]]}}, {"cell": "close-packed stack, one K in layer 2 from a fault", "k_mesh": [15, 15, 5], "energy_eV": -176431.70248290052, "stress_GPa": [[0.3593, 0.0109, 0.0316], [0.0109, 0.3719, -0.0183], [0.0316, -0.0183, -0.1205]], "total_site_moment_bohr_magnetons": 0.0, "start_made_by": "the ideal lattice", "start_angstrom": {"symbols": ["Ag", "Ag", "Ag", "Ag", "K", "Ag", "Ag", "Ag", "Ag", "Ag", "Ag", "Ag", "Ag", "Ag", "Ag", "Ag", "Ag", "Ag", "Ag", "Ag", "Ag", "Ag", "Ag", "Ag"], "cell": [[5.874643, -0.0, -0.0], [2.937322, 5.08759, -0.0], [-1.468661, 0.847932, 14.389878]], "positions": [[0.0, 0.0, 0.0], [1.468661, 2.543795, -0.0], [2.937322, -0.0, -0.0], [4.405982, 2.543795, -0.0], [1.468661, 0.847932, 2.398313], [2.937322, 3.391727, 2.398313], [4.405982, 0.847932, 2.398313], [5.874643, 3.391727, 2.398313], [2.937322, 1.695863, 4.796626], [4.405982, 4.239658, 4.796626], [5.874643, 1.695863, 4.796626], [7.343304, 4.239658, 4.796626], [4.405982, 2.543795, 7.194939], [5.874643, 5.08759, 7.194939], [1.468661, 2.543795, 7.194939], [2.937322, 5.08759, 7.194939], [5.874643, 3.391727, 9.593252], [4.405982, 0.847932, 9.593252], [2.937322, 3.391727, 9.593252], [1.468661, 0.847932, 9.593252], [1.468661, 4.239658, 11.991565], [0.0, 1.695863, 11.991565], [4.405982, 4.239658, 11.991565], [2.937322, 1.695863, 11.991565]]}, "relaxed_by_dft_angstrom": {"symbols": ["Ag", "Ag", "Ag", "Ag", "K", "Ag", "Ag", "Ag", "Ag", "Ag", "Ag", "Ag", "Ag", "Ag", "Ag", "Ag", "Ag", "Ag", "Ag", "Ag", "Ag", "Ag", "Ag", "Ag"], "cell": [[5.874643, 0.0, 0.0], [2.937322, 5.08759, 0.0], [-1.468661, 0.847932, 14.389878]], "positions": [[-0.041048, -0.020197, -0.132465], [1.465628, 2.589442, -0.132465], [2.974627, -0.021539, -0.137328], [4.404464, 2.544672, 0.024371], [1.470761, 0.846719, 2.402386], [2.93966, 3.390377, 2.401732], [4.407423, 0.84912, 2.399967], [5.874334, 3.389885, 2.399967], [2.978396, 1.716891, 4.940302], [4.408309, 4.193573, 4.940302], [5.835248, 1.718608, 4.938443], [7.343942, 4.23929, 4.762443], [4.407605, 2.542858, 7.311775], [5.884839, 5.081703, 7.231733], [1.467932, 2.556216, 7.221744], [2.9262, 5.08201, 7.221744], [5.882957, 3.392738, 9.599027], [4.409263, 0.840226, 9.599027], [2.927732, 3.397263, 9.581348], [1.464525, 0.85032, 9.579935], [1.485536, 4.229916, 11.937068], [-0.000371, 1.696078, 11.957589], [4.390196, 4.231093, 11.925068], [2.936846, 1.713817, 11.925068]]}}, {"cell": "close-packed stack, one K in layer 3 from a fault", "k_mesh": [15, 15, 5], "energy_eV": -176431.69354366264, "stress_GPa": [[0.3631, 0.0062, 0.0243], [0.0062, 0.3702, -0.014], [0.0243, -0.014, -0.1896]], "total_site_moment_bohr_magnetons": 0.0, "start_made_by": "the ideal lattice", "start_angstrom": {"symbols": ["Ag", "Ag", "Ag", "Ag", "Ag", "Ag", "Ag", "Ag", "K", "Ag", "Ag", "Ag", "Ag", "Ag", "Ag", "Ag", "Ag", "Ag", "Ag", "Ag", "Ag", "Ag", "Ag", "Ag"], "cell": [[5.874643, -0.0, -0.0], [2.937322, 5.08759, -0.0], [-1.468661, 0.847932, 14.389878]], "positions": [[0.0, 0.0, 0.0], [1.468661, 2.543795, -0.0], [2.937322, -0.0, -0.0], [4.405982, 2.543795, -0.0], [1.468661, 0.847932, 2.398313], [2.937322, 3.391727, 2.398313], [4.405982, 0.847932, 2.398313], [5.874643, 3.391727, 2.398313], [2.937322, 1.695863, 4.796626], [4.405982, 4.239658, 4.796626], [5.874643, 1.695863, 4.796626], [7.343304, 4.239658, 4.796626], [4.405982, 2.543795, 7.194939], [5.874643, 5.08759, 7.194939], [1.468661, 2.543795, 7.194939], [2.937322, 5.08759, 7.194939], [5.874643, 3.391727, 9.593252], [4.405982, 0.847932, 9.593252], [2.937322, 3.391727, 9.593252], [1.468661, 0.847932, 9.593252], [1.468661, 4.239658, 11.991565], [0.0, 1.695863, 11.991565], [4.405982, 4.239658, 11.991565], [2.937322, 1.695863, 11.991565]]}, "relaxed_by_dft_angstrom": {"symbols": ["Ag", "Ag", "Ag", "Ag", "Ag", "Ag", "Ag", "Ag", "K", "Ag", "Ag", "Ag", "Ag", "Ag", "Ag", "Ag", "Ag", "Ag", "Ag", "Ag", "Ag", "Ag", "Ag", "Ag"], "cell": [[5.874643, 0.0, 0.0], [2.937322, 5.08759, 0.0], [-1.468661, 0.847932, 14.389878]], "positions": [[-0.002625, 0.001516, -0.115594], [1.46059, 2.548454, -0.030492], [2.937943, -0.009449, -0.025846], [4.414476, 2.547981, -0.025846], [1.427815, 0.825984, 2.261837], [2.935906, 3.438074, 2.261837], [4.4456, 0.825058, 2.262436], [5.874378, 3.39188, 2.436569], [2.93584, 1.696719, 4.798247], [4.40519, 4.240116, 4.797062], [5.873474, 1.696276, 4.798872], [7.342362, 4.240465, 4.798872], [4.446119, 2.565936, 7.334176], [5.875537, 5.04176, 7.334176], [1.428879, 2.566763, 7.336468], [2.937784, 5.087323, 7.159935], [5.871594, 3.393487, 9.706694], [4.416471, 0.841876, 9.621306], [2.939207, 3.405268, 9.618062], [1.457876, 0.839528, 9.618062], [1.479065, 4.232789, 11.987563], [0.011151, 1.690288, 11.987563], [4.400024, 4.243098, 12.006433], [2.930347, 1.69989, 11.970388]]}}], "run_times": ["r²SCAN equation of state in the DFT code (1 atoms): 14 s on 16 vCPUs (Intel Xeon).", "vibrations with the learned potential PET-OMat (108 atoms): 63 s on 16 vCPUs (Intel Xeon).", "search for sites, and vibrations, with the learned potential PET-OMat (108 atoms): 59 s on 16 vCPUs (Intel Xeon).", "r²SCAN relaxation, 4 runs (24 to 108 atoms): 33 to 211 s each on 16 vCPUs (AMD EPYC).", "r²SCAN relaxation, 4 runs (24 atoms): 87 to 419 s each on 60 vCPUs (AMD EPYC).", "search for states of lower symmetry with the learned potential PET-OMat (24 atoms): 17 s on 16 vCPUs (Intel Xeon)."]}